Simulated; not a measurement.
{"formula": "LaMg2AuGa", "space_group": "I4mm", "property": "optical response and colour of a metal", "method": {"name": "r²SCAN", "program": "dft", "known_error": "In our tests on 21 metals, its reflectance near 633 nm missed the measured one by 4 percentage points in the median, but by 19 to 28 in copper, TiN and AuAl₂, and in an earlier test by 38 in VN."}, "notes": ["The spectrum is that of independent particles, without local fields or spin–orbit coupling. The free electrons' damping isn't calculated, but taken as 0.1 eV. The transitions between bands are smeared by 0.1 eV, and their lifetimes, which would smooth peaks and dips, are left out.", "A reflectance is a flat surface's at normal incidence, and the colour is that of its mirror reflection in daylight. They and ε are means over polarisations. The film is free-standing and has that mean ε, and the sunlight is AM1.5G. The sphere is far smaller than the wavelength, and a value for a range is a mean over photon energy.", "r²SCAN puts the filled d bands of Au too high, so any transitions from them begin too low, in a true metal by some tenths of an eV. r²SCAN misplaces the f levels of La, so the transitions from or to them are unreliable.", "The lowest plasmon is taken as the first energy at which ε₁ rises through zero with an ε₂ under 2, or under 5 if that zero is sharp. The strongest peak of energy loss can lie far higher. Over 8 eV ε₁ often grazes zero, so the plasmon can be many eV wide, and another zero could have counted. Its energy hasn't been tested against measurement."], "values": {"unscreened_plasma_energy_of_free_electrons_eV": 4.48, "least_unscreened_plasma_energy_over_polarisations_eV": 4.32, "polarisation_of_plasmon_and_onset": "none, as they are those of the mean ε", "lowest_plasmon_eV": 11.59, "interband_onset_eV": null, "reflectance_percent": {"450 nm": 58, "550 nm": 62, "633 nm": 64, "650 nm": 63}, "permittivity_at_633_nm": {"ε1": -9.3, "ε2": 19}, "interband_ε2": {"0.5 eV": 65, "0.75 eV": 45, "1 eV": 32, "1.25 eV": 28, "1.5 eV": 27, "2 eV": 17, "3 eV": 8.3, "5 eV": 7.8}, "plasmonic_quality_−ε1/ε2_at_633_nm": 0.5, "colour_CIELAB": {"L*": 83, "a*": -1, "b*": 4, "C*": 4}, "sunlight_absorbed_by_an_opaque_piece_percent": 36, "daylight_through_a_10_nm_film_percent": 27, "width_of_hyperbolic_range_eV": 0.0, "absorption_of_a_small_sphere_in_water_um2_per_um3": {"400 to 700 nm": 21, "700 to 1350 nm": 5.1}, "mean_interband_ε2_from_800_to_2500_nm": 37}, "structure": {"cell": {"a": 4.424, "c": 11.771}, "sites": [["La", "2a", 0, 0, 0], ["Mg", "4b", 0, 0.5, 0.2414], ["Au", "2a", 0, 0, 0.3788], ["Ga", "2a", 0, 0, 0.5961]], "relaxed_in": "r²SCAN", "starting_structure": "a calculated one from the Open Quantum Materials Database"}, "ground_state": {"method": "r²SCAN", "program": "dft", "energy_above_hull_meV_per_atom": 35, "magnetic_order": "none"}, "notes_on_the_results": {"notes": ["The free electrons' plasma energy is 4.48 eV (4.3 across c and 4.8 along c). The mean ε₁ first rises through zero at 4.39 eV, but with an ε₂ of 6.0 that is too damped to count as a plasmon. The lowest zero that is sharp, or has little loss, is the plasmon at 11.59 eV.", "Up to 8 eV, the mean ε₂ of the transitions between bands has a local peak of 8.1 at 5.1 eV. It is already over 1 at 0.3 eV, the lowest energy that is looked at, so no onset is given. A clear window, in which it stays under 1 just above the plasmon, is looked for only where the plasmon lies under 5 eV.", "At 633 nm, depending on the polarisation, it reflects 62% across c and 67% along c, a contrast of 5 points.", "Between 0.5 and 5 eV, a small sphere of it in water absorbs with its most prominent peak at 3.68 eV, where its cross-section for each volume is 70 μm² per μm³ and ε is −2.2 + 4.8i for the polarisation that absorbs most. The sphere's plasmon needs ε₁ near −3.5 and a small ε₂.", "From 4.10 eV to 5.06 eV, ε₁ is negative for one polarisation and positive for another. But to count as hyperbolic it has to be larger in size than ε₂ in both, and no such range is 0.05 eV wide. Within that stretch it comes nearest at 4.40 eV, where ε is 1.2 + 5.9i across c and −2.3 + 6.4i along c."]}, "run_times": {"this_property": ["r²SCAN single point with independent-particle optics (5 atoms, 512 k-points, 78 bands, k·p interpolation between the k-points): 54 s on 4 vCPUs (AMD EPYC)."]}}